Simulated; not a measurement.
{"formula": "C12H11FeNO5S", "space_group": "P-1", "property": "effective masses", "method": {"name": "r²SCAN+rVV10 without spin–orbit coupling or phonons, as the bare bands' conductivity masses, averaged over each edge's carriers at 300 K", "program": "The DFT code and BoltzTraP2 26.3.1"}, "notes": ["A carrier's mass is the harmonic mean over directions.", "The distance to the next band is the least at one k-point, among the states within 0.1 eV of the edge.", "A density-of-states mass gives the effective density of states at 300 K, and can lie under the conductivity mass where a band isn't parabolic.", "Values are capped at 50 mₑ. A heavier mass is only rough, and the interpolation's noise can make it far too light.", "Coordinates of k are in the reciprocal axes of the conventional cell.", "The remaining notes are on the crystal's structure and ground state.", "In a crystal of molecules, the gap in r²SCAN+rVV10 was typically 35 to 45% narrower than by G₀W₀ in our tests."], "values": {"electron_mass_mₑ": 11, "electron_masses_by_direction_mₑ": {"at 23° from the normal to the ac plane": 5.4, "at 12° from [01−1]": 11, "at 4° from the normal to the bc plane": "over 50"}, "electron_density_of_states_mass_mₑ": 8.0, "effective_density_of_conduction_states_at_300_K_per_cm3": 5.6e+20, "conduction_bottom_at": "zone-boundary point k = (0, 0.5, −0.5)", "distance_to_the_next_conduction_band_eV": 0.06, "hole_mass_mₑ": 25, "hole_masses_by_direction_mₑ": {"at 17° from [1−10]": 12, "at 12° from [11−1]": 38, "at 13° from [111]": "over 50"}, "hole_density_of_states_mass_mₑ": 12, "effective_density_of_valence_states_at_300_K_per_cm3": 1e+21, "valence_top_at": "near k = (−0.37, 0.31, 0.25)", "distance_to_the_next_valence_band_eV": 0.11}, "structure": {"cell": {"a": 7.618, "b": 8.025, "c": 10.784, "alpha": 99.23, "beta": 104.4, "gamma": 93.67}, "sites": [["N", "2i", 0.0671, 0.2401, 0.3553], ["H", "2i", 0.0773, 0.6277, 0.9273], ["H", "2i", 0.1284, 0.6691, 0.3506], ["H", "2i", 0.1788, 0.227, 0.6737], ["H", "2i", 0.2509, 0.5749, 0.8021], ["H", "2i", 0.3054, 0.6264, 0.5687], ["H", "2i", 0.3118, 0.7971, 0.8318], ["H", "2i", 0.3751, 0.0539, 0.5188], ["H", "2i", 0.3657, 0.7734, 0.0694], ["H", "2i", 0.4581, 0.2634, 0.5236], ["H", "2i", 0.4514, 0.3523, 0.905], ["H", "2i", 0.484, 0.7556, 0.2302], ["Fe", "2i", 0.1668, 0.178, 0.206], ["C", "2i", 0.0784, 0.9647, 0.1798], ["C", "2i", 0.0729, 0.6964, 0.4339], ["C", "2i", 0.0988, 0.2476, 0.5803], ["C", "2i", 0.0989, 0.7074, 0.6603], ["C", "2i", 0.1674, 0.219, 0.4721], ["C", "2i", 0.1724, 0.672, 0.5548], ["C", "2i", 0.1965, 0.6973, 0.7973], ["C", "2i", 0.2645, 0.1306, 0.0754], ["C", "2i", 0.3047, 0.5322, 0.1188], ["C", "2i", 0.3486, 0.1626, 0.4695], ["C", "2i", 0.3683, 0.1199, 0.3295], ["C", "2i", 0.4323, 0.6878, 0.1304], ["O", "2i", 0.0409, 0.8208, 0.1672], ["O", "2i", 0.0749, 0.7219, 0.879], ["O", "2i", 0.1888, 0.4728, 0.0167], ["O", "2i", 0.3315, 0.0932, -0.0078], ["O", "2i", 0.5049, 0.0613, 0.312], ["S", "2i", 0.341, 0.4417, 0.2587]], "relaxed_in": "r²SCAN+rVV10", "starting_structure": "a measured one from the Crystallography Open Database"}, "ground_state": {"method": "r²SCAN+rVV10", "program": "dft", "energy_above_hull_meV_per_atom": 250, "magnetic_order": "none"}, "notes_on_the_results": {"notes": ["Electrons, whose edge lies at the zone-boundary point k = (0, 0.5, −0.5): 5.41 mₑ at 23° from the normal to the ac plane, 11.4 at 12° from [01−1] and 85 at 4° from the normal to the bc plane, with a harmonic mean of 10.6. Their density-of-states mass, with all bands and valleys, is 7.95 mₑ. At the edge's own wavevector, the next band lies 0.18 eV higher. Among the states within 0.1 eV of the edge, that vertical distance falls to about 0.06 eV.", "Holes, whose edge lies at a point near k = (−0.37, 0.31, 0.25): 12.2 mₑ at 17° from [1−10], 37.7 at 12° from [11−1] and 87 at 13° from [111], with a harmonic mean of 25.0. Their density-of-states mass, with all bands and valleys, is 11.9 mₑ. At the edge's own wavevector, the next band lies 0.22 eV lower. Among the states within 0.1 eV of the edge, that vertical distance falls to about 0.11 eV.", "The remaining notes are on the crystal's structure and ground state.", "Its volume ends 5% smaller than in the measured structure from which it began. The calculation leaves out thermal and zero-point expansion."], "on_the_method": {"known_error": "We have no test on crystals of molecules or on bands as narrow as its electrons' and holes', whose masses depend strongly on the functional, and whose real carriers often hop as small polarons."}}, "run_times": {"this_property": ["r²SCAN+rVV10 single point with band energies, 5 runs (62 atoms, 18 k-points): from 9 s (bands at 1 k-point) to 2.7 min (bands at 320 k-points) on 16 vCPUs, summing to 6.0 min.", "BoltzTraP2, band interpolation and Boltzmann transport (62 atoms, 9 bands, 303 irreducible k-points): 3 s on 4 vCPUs (AMD EPYC).", "Together these used 96 vCPU-minutes."]}}